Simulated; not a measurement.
{"material": "amorphous SiO₂/largely crystalline HfO₂ with an oxide layer of 50% Be and 50% Ga", "family": "dipole layers between amorphous silica and largely crystalline hafnia", "design": {"dopant": "Be", "codopant": "Ga", "share": 50}, "added_cations_1e14_per_cm2": {"Be": 3.63, "Ga": 3.63}, "method": "Learned potentials made this structure. NEP89 quenched the two films, and PET-MAD relaxed them, and then, with every mass set to 25 u, melted the middle of the stack at 5000 K, held it at 3200 K for 4.5 ps, cooled it to 1400 K in 9 ps and then to 100 K, and relaxed it. r²SCAN at 500 eV (PAW, Γ point, dipole correction) then relaxed it for up to 12 steps, towards 0.12 eV/Å. Atoms tagged 0 stayed where the potentials put them, and those tagged 2 moved as one body. The undoped stacks' and crystalline oxides' values were calculated beforehand in the DFT code, with the same PAW files. A threshold shift is the vacuum step of a blank, which is the same stack with a layer of HfO₂, less this stack's.", "check_against_measurements": "This method missed its check: for six elements, differences between mean shifts were 0.32 V off, where 0.25 was allowed and predicting no change gives 0.44. That supports a large change's direction, and not its size. The other quantities are unchecked. No measured shift was compared for Be. No measured shift was compared for Ga.", "limits": "There is no silicon channel, gate metal or fixed charge, and the layer was put at the interface by hand. The potentials have no explicit long-range electrostatics. PET-MAD's energies favour large dipoles more than r²SCAN's do, so it probably exaggerates differences between layers. The slab's free faces can set its gap. The melt's height is fixed by an assumed volume for each oxide, which the added thickness mostly repeats.", "note": "This is one small glass. Its step scatters from glass to glass by 0.6 to 1.2 V, depending on the layer, so only the mean of many is a prediction. A state's shares are as the DFT code divides it among the atoms, and another division would give other shares.", "zero_of_the_shifts": "The blank only adds HfO₂ to HfO₂, which should shift nothing, yet its vacuum step lies 0.26 ± 0.05 V from that of the stack with no layer, for an unknown cause. So the zero of these shifts is unsure by about that much, and those from the blank were mostly more negative than the measured ones.", "threshold_shift_of_all_cells_V": {"mean": 0.03, "standard_error": 0.076, "cells": 126, "mean_from_the_stack_with_no_layer": 0.293}, "r2SCAN": {"vacuum_step_hafnia_less_silica_eV": -1.575, "slab_gap_eV": 3.965, "highest_filled_state_shares": {"O": 0.95, "Si": 0.0, "Hf": 0.05, "Be": 0.0, "Ga": 0.0}, "lowest_empty_state_shares": {"O": 0.53, "Si": 0.03, "Hf": 0.33, "Be": 0.01, "Ga": 0.1}, "threshold_shift_V": 0.625, "largest_force_left_eV_per_angstrom": 0.046, "dopants": {"Be": {"effective_coordination_number": 3.08, "oxygen_bond_angstrom": 1.552, "share_of_its_oxygens_on_Si": 0.58, "share_of_its_oxygens_on_Hf": 0.42}, "Ga": {"effective_coordination_number": 3.97, "oxygen_bond_angstrom": 1.859, "share_of_its_oxygens_on_Si": 0.41, "share_of_its_oxygens_on_Hf": 0.71}}, "Si_O_Si_bridges": 42, "oxygens_on_one_Si": 12, "O_O_bonds": 0}, "structure_from_the_learned_potentials": {"cell_angstrom": [10.5, 10.5, 28.0], "elements": "O O O O Si O O Si O O O Si O O Si O O Si O O O O O O O O O O Si O Si O Si O O Si O Si O O O O Si O Si O O Si O O Si Si Si O O Si O O O O O Si Si O Si Si O Si Si Si O O O O O O O O O O Hf Hf Hf Hf Hf O Hf O O Hf Hf O O O O O O O O Hf O O O Hf Hf O Hf O O Hf Hf O Hf O O Hf O O O O O O Hf O O Hf Hf Hf O O Hf Hf Hf O Hf O O O O O O O O O Be O Be Ga Ga O O Be O O Ga O Be Ga O O O O", "tags": "010000101011000010001100101101100111011101101010101010001111111000110110212121212221211122121222221122121221111222212111122112112111222211111221111111111111111111", "positions_angstrom": [[1.927, 1.31, 7.678], [7.34, 0.565, 14.734], [3.949, 4.829, 5.906], [0.362, 1.265, 5.557], [1.901, 1.433, 6.045], [4.692, 8.739, 5.422], [8.765, 3.542, 14.389], [2.369, 4.428, 6.036], [0.891, 1.75, 12.512], [0.579, 6.617, 7.48], [2.181, 8.383, 10.439], [4.431, 6.022, 13.058], [9.398, 4.539, 7.258], [5.057, 4.369, 8.107], [8.849, 8.543, 6.102], [2.846, 0.21, 5.53], [0.755, 6.435, 11.909], [0.757, 1.27, 8.794], [10.086, 7.746, 5.381], [2.122, 8.178, 5.901], [9.787, 10.046, 14.298], [9.552, 3.498, 11.777], [7.41, 8.107, 5.469], [7.438, 3.297, 8.483], [6.186, 4.602, 10.541], [5.612, 6.641, 6.716], [4.644, 7.881, 9.508], [2.755, 5.945, 10.12], [5.364, 5.053, 6.676], [1.61, 4.061, 11.571], [5.663, 3.604, 11.691], [6.166, 9.104, 7.54], [8.04, 3.655, 7.006], [0.785, 10.346, 9.615], [0.226, 5.163, 9.607], [8.461, 7.626, 9.171], [9.86, 1.13, 7.99], [0.668, 9.438, 13.551], [5.052, 2.26, 11.094], [0.652, 2.429, 9.876], [2.357, 2.89, 5.483], [6.461, 0.084, 11.615], [8.512, 2.927, 12.871], [6.804, 4.389, 6.195], [0.533, 2.852, 11.422], [1.598, 4.3, 7.492], [3.827, 0.113, 11.998], [5.981, 8.136, 6.233], [6.13, 0.722, 16.858], [1.528, 5.65, 5.282], [5.049, 0.609, 11.084], [9.491, 1.085, 6.402], [6.6, 4.668, 9.007], [8.904, 10.156, 5.951], [3.611, 9.394, 7.728], [0.962, 7.053, 5.963], [4.623, 4.5, 12.553], [9.976, 7.928, 9.908], [7.49, 8.473, 10.131], [8.678, 1.315, 12.701], [7.617, 6.078, 8.941], [8.353, 0.032, 13.586], [3.446, 7.386, 10.47], [8.875, 8.168, 7.676], [4.966, 9.235, 8.619], [0.256, 5.11, 7.996], [4.161, 7.162, 11.94], [1.345, 5.443, 10.758], [3.306, 9.262, 6.129], [0.658, 8.952, 10.412], [4.982, 0.05, 9.547], [8.444, 2.309, 6.182], [2.594, 6.321, 22.656], [2.551, 0.096, 19.099], [2.59, 1.072, 22.659], [8.243, 9.689, 16.762], [6.092, 8.761, 22.715], [0.636, 2.597, 17.854], [4.339, 1.111, 20.705], [6.443, 6.008, 16.612], [9.593, 4.95, 21.185], [4.342, 2.365, 22.289], [0.843, 7.613, 22.286], [7.622, 5.174, 15.179], [7.841, 7.614, 22.286], [0.772, 5.421, 15.159], [0.509, 6.577, 18.631], [9.629, 10.398, 19.068], [7.841, 1.114, 20.704], [0.842, 2.363, 22.287], [0.818, 0.8, 18.47], [2.593, 8.762, 22.718], [8.782, 4.922, 16.714], [0.844, 3.835, 20.898], [0.838, 1.113, 20.703], [2.593, 3.513, 22.716], [9.591, 6.318, 22.657], [7.839, 6.364, 20.702], [2.074, 10.086, 14.099], [2.538, 9.397, 16.23], [6.09, 6.32, 22.657], [9.592, 3.509, 22.71], [1.285, 5.118, 17.59], [2.595, 10.2, 21.19], [9.788, 8.54, 16.189], [6.092, 1.072, 22.659], [6.092, 4.95, 21.186], [6.101, 8.771, 15.498], [9.564, 5.301, 19.131], [7.738, 6.166, 18.475], [4.408, 0.748, 18.405], [7.842, 9.087, 20.899], [6.092, 10.2, 21.189], [9.593, 8.758, 22.71], [6.093, 3.512, 22.713], [7.845, 0.488, 18.357], [4.34, 6.362, 20.7], [0.36, 9.338, 11.999], [6.623, 7.79, 18.477], [3.054, 0.923, 16.65], [6.289, 4.878, 19.002], [4.342, 3.835, 20.899], [4.342, 7.612, 22.287], [4.084, 9.311, 17.552], [1.054, 2.697, 15.146], [7.843, 2.365, 22.287], [5.23, 7.744, 17.106], [5.134, 4.369, 17.393], [4.342, 9.085, 20.9], [3.478, 4.118, 16.096], [0.017, 3.838, 16.454], [2.588, 6.026, 16.113], [9.594, 10.2, 21.187], [0.846, 9.086, 20.9], [2.593, 4.95, 21.186], [7.842, 3.836, 20.898], [6.098, 10.442, 19.156], [6.294, 3.622, 15.771], [4.629, 2.679, 18.195], [9.408, 7.484, 17.832], [3.546, 7.771, 15.618], [9.592, 1.068, 22.659], [0.841, 6.361, 20.702], [3.039, 5.955, 13.956], [3.1, 0.567, 13.204], [5.91, 6.385, 13.793], [1.572, 2.235, 13.755], [1.16, 6.314, 13.621], [7.143, 2.039, 15.959], [8.434, 7.108, 14.932], [1.422, 7.675, 17.066], [6.829, 10.073, 15.958], [8.434, 2.061, 17.264], [3.115, 1.963, 13.892], [6.946, 7.915, 14.136], [7.805, 9.094, 12.938], [7.225, 9.339, 11.325], [2.906, 2.441, 15.656], [4.016, 6.118, 17.616], [0.666, 8.012, 14.393], [6.967, 3.355, 12.65], [0.615, 10.032, 16.787]]}, "structure_after_r2SCAN": {"cell_angstrom": [10.5, 10.5, 28.0], "elements": "O O O O Si O O Si O O O Si O O Si O O Si O O O O O O O O O O Si O Si O Si O O Si O Si O O O O Si O Si O O Si O O Si Si Si O O Si O O O O O Si Si O Si Si O Si Si Si O O O O O O O O O O Hf Hf Hf Hf Hf O Hf O O Hf Hf O O O O O O O O Hf O O O Hf Hf O Hf O O Hf Hf O Hf O O Hf O O O O O O Hf O O Hf Hf Hf O O Hf Hf Hf O Hf O O O O O O O O O Be O Be Ga Ga O O Be O O Ga O Be Ga O O O O", "tags": "010000101011000010001100101101100111011101101010101010001111111000110110212121212221211122121222221122121221111222212111122112112111222211111221111111111111111111", "positions_angstrom": [[1.927, 1.31, 7.678], [7.426, 0.307, 14.644], [3.949, 4.829, 5.906], [0.362, 1.265, 5.557], [1.901, 1.433, 6.045], [4.692, 8.739, 5.422], [8.735, 3.046, 14.458], [2.369, 4.428, 6.036], [0.946, 1.656, 12.53], [0.579, 6.617, 7.48], [2.177, 8.313, 10.357], [4.422, 5.881, 12.984], [9.398, 4.539, 7.258], [5.057, 4.369, 8.107], [8.849, 8.543, 6.102], [2.846, 0.21, 5.53], [0.798, 6.374, 11.87], [0.757, 1.27, 8.794], [10.086, 7.746, 5.381], [2.122, 8.178, 5.901], [9.839, 9.861, 14.219], [9.602, 3.382, 11.877], [7.41, 8.107, 5.469], [7.438, 3.297, 8.483], [6.238, 4.532, 10.542], [5.612, 6.641, 6.716], [4.646, 7.868, 9.493], [2.759, 5.874, 10.043], [5.364, 5.053, 6.676], [1.638, 4.009, 11.562], [5.742, 3.516, 11.683], [6.166, 9.104, 7.54], [8.04, 3.655, 7.006], [0.783, 10.32, 9.592], [0.214, 5.115, 9.602], [8.458, 7.591, 9.15], [9.86, 1.13, 7.99], [0.705, 9.207, 13.508], [5.202, 2.134, 11.127], [0.651, 2.392, 9.906], [2.357, 2.89, 5.483], [6.353, -0.166, 11.72], [8.54, 2.672, 12.857], [6.804, 4.389, 6.195], [0.587, 2.778, 11.466], [1.598, 4.3, 7.492], [3.737, 0.05, 11.897], [5.981, 8.136, 6.233], [6.36, 0.583, 16.808], [1.528, 5.65, 5.282], [5.045, 0.5, 11.099], [9.491, 1.085, 6.402], [6.603, 4.654, 9.001], [8.904, 10.156, 5.951], [3.611, 9.394, 7.728], [0.962, 7.053, 5.963], [4.636, 4.355, 12.493], [9.971, 7.882, 9.879], [7.465, 8.414, 10.09], [8.659, 1.08, 12.542], [7.618, 6.049, 8.924], [8.416, -0.202, 13.477], [3.441, 7.318, 10.419], [8.875, 8.168, 7.676], [4.966, 9.235, 8.619], [0.256, 5.11, 7.996], [4.136, 7.043, 11.888], [1.366, 5.379, 10.722], [3.306, 9.262, 6.129], [0.665, 8.904, 10.359], [5.039, 0.046, 9.532], [8.444, 2.309, 6.182], [2.791, 5.839, 22.499], [2.749, -0.44, 18.993], [2.787, 0.59, 22.502], [8.329, 9.429, 16.69], [6.289, 8.279, 22.558], [0.764, 2.215, 17.956], [4.536, 0.629, 20.548], [6.482, 5.697, 16.454], [9.79, 4.468, 21.028], [4.539, 1.883, 22.132], [1.04, 7.131, 22.13], [7.632, 4.898, 15.047], [8.038, 7.132, 22.129], [0.782, 5.144, 15.088], [0.654, 6.19, 18.503], [9.798, 10.046, 18.915], [8.038, 0.632, 20.547], [1.039, 1.881, 22.13], [1.056, 0.37, 18.323], [2.79, 8.28, 22.561], [8.793, 4.661, 16.588], [1.041, 3.353, 20.742], [1.035, 0.631, 20.546], [2.79, 3.031, 22.559], [9.788, 5.836, 22.5], [8.036, 5.882, 20.545], [2.14, 9.795, 14.035], [2.63, 8.991, 16.125], [6.287, 5.838, 22.5], [9.789, 3.027, 22.553], [1.374, 4.715, 17.476], [2.792, 9.718, 21.033], [9.783, 8.221, 16.102], [6.289, 0.59, 22.502], [6.289, 4.468, 21.029], [6.204, 8.545, 15.455], [9.723, 4.84, 18.958], [7.876, 5.758, 18.321], [4.569, 0.382, 18.318], [8.039, 8.605, 20.742], [6.289, 9.718, 21.032], [9.79, 8.276, 22.553], [6.29, 3.03, 22.556], [8.035, 0.27, 18.266], [4.537, 5.88, 20.543], [0.389, 9.226, 11.958], [6.718, 7.352, 18.398], [2.92, 0.582, 16.729], [6.474, 4.404, 18.836], [4.539, 3.353, 20.742], [4.539, 7.13, 22.13], [4.288, 9.067, 17.313], [1.05, 2.406, 15.233], [8.04, 1.883, 22.13], [5.331, 7.391, 17.019], [5.197, 4.011, 17.284], [4.539, 8.603, 20.743], [3.551, 3.792, 15.978], [-0.058, 3.371, 16.597], [2.644, 5.646, 16.002], [9.791, 9.718, 21.03], [1.043, 8.604, 20.743], [2.79, 4.468, 21.029], [8.039, 3.354, 20.741], [6.31, 10.055, 18.993], [6.365, 3.328, 15.691], [4.58, 2.328, 18.059], [9.536, 7.108, 17.719], [3.668, 7.406, 15.528], [9.79, 0.586, 22.502], [1.038, 5.879, 20.545], [3.03, 5.73, 13.854], [3.071, 0.367, 13.178], [5.908, 6.224, 13.692], [1.589, 2.029, 13.825], [1.134, 6.053, 13.576], [7.408, 1.842, 15.778], [8.458, 6.847, 14.828], [1.657, 7.303, 17.07], [6.931, 9.859, 15.903], [8.731, 1.866, 17.097], [3.109, 1.688, 13.974], [6.984, 7.704, 14.056], [7.881, 8.857, 12.845], [7.184, 9.163, 11.339], [2.901, 2.112, 15.752], [4.114, 5.759, 17.524], [0.679, 7.786, 14.358], [7.053, 3.319, 12.669], [0.694, 9.597, 16.671]]}, "run_times": ["melt and quench of 2 cells with the learned potential PET-MAD, 64 runs (162 atoms): 2,162 to 5,181 s each on 4 vCPUs (AMD EPYC, Intel Xeon).", "r²SCAN relaxation, 127 runs (162 atoms): 99 to 544 s each on 16 vCPUs (AMD EPYC, Intel Xeon).", "HSE06 single point, 4 runs (162 atoms): 390 to 727 s each on 16 vCPUs (AMD EPYC, Intel Xeon)."]}